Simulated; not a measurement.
{"formula": "Ca2Fe3O8", "space_group": "P-1", "property": "altermagnetism and spin splitting", "method": {"name": "r²SCAN+U (U = 2.5 eV on Fe)", "program": "dft", "known_error": "Its classing of a given order agreed with a second analysis for all 137 antiferromagnets in our tests, so it is as sure as the calculated order and structure."}, "notes": ["The remaining notes are on the crystal's structure and ground state.", "r²SCAN+U can choose the wrong magnetic order, or give one to a crystal that really has none."], "caution": "The crystal's structure or ground state is in some doubt; see the notes after the results.", "values": {"is_altermagnet": false, "largest_spin_moment_within_a_sphere_μB": 3.63}, "structure": {"cell": {"a": 4.877, "b": 6.121, "c": 6.296, "alpha": 118.94, "beta": 107.22, "gamma": 90.92}, "sites": [["Ca", "2i", 0.1618, 0.7236, 0.4462], ["Fe", "1a", 0, 0, 0], ["Fe", "2i", 0.4938, 0.2711, 0.004], ["O", "2i", 0.0849, 0.1025, 0.7912], ["O", "2i", 0.0965, 0.6861, 0.8013], ["O", "2i", 0.3928, 0.1178, 0.1958], ["O", "2i", 0.4844, 0.6276, 0.2281]], "relaxed_in": "r²SCAN+U (U = 2.5 eV on Fe)", "starting_structure": "a calculated one from the Materials Project"}, "ground_state": {"method": "r²SCAN+U", "program": "dft", "energy_above_hull_meV_per_atom": 67, "magnetic_order": "antiferromagnetic"}, "notes_on_the_results": {"notes": ["In the calculated order, spins are opposed in all of the Fe2–Fe2 pairs at 2.83 Å and in all of the Fe1–Fe2 pairs at 2.89 Å. An element's sites are numbered as they come in the structure. The real crystal's pattern can be another.", "It isn't an altermagnet, since a translation takes one spin's atoms to the other's, which makes the two spins' bands the same at every k-point. None of the orders that were searched is one.", "The remaining notes are on the crystal's structure and ground state.", "The crystal's relaxation began in space group C2/m with 13 atoms in the primitive cell, and didn't keep that symmetry.", "Another structure of this formula, one from the Materials Project in space group P-1 too, with much the same sites but 2% smaller in volume, lies 13 meV per atom below the crystal.", "The ground state's Fermi level lies about 0.2 eV below a gap of about 0.4 eV, with 2 holes between them for every 26 atoms.", "The crystal comes out as a metal with its U, which suits insulators: a U favours moments, and an order of charges or orbitals that would open a gap can be missed."]}}